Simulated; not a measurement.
{"formula": "MgIn2Al", "space_group": "I-4m2", "property": "electric field gradients and quadrupole couplings", "method": {"name": "r²SCAN", "program": "dft", "known_error": "In our tests on 74 crystals, 83 quadrupole couplings of various elements lay typically 10% from the measured ones, and within 25% four times in five, though small ones can be far off."}, "notes": ["The gradients are for atoms at rest. Vzz is the tensor's principal value of largest size. A coupling is the size of eQVzz/h, for the isotope's tabulated quadrupole moment Q (Stone, IAEA, INDC(NDS)-0833, 2021). A site's number counts its element's sites in the structure's order.", "Spin–orbit coupling is left out, which can move the gradients at and beside In. In our tests it moved some heavy elements' by next to nothing, and Bi's in Bi₂Se₃ by over half.", "At Mg, In1 and In2, a coarser mesh of k-points may change the gradient by up to a quarter, or by 0.04 × 10²¹ V/m² where it is small."], "caution": "Some of these results are doubtful; see the notes after them.", "values": {"sites": {"Mg": {"Vzz_1e21_V_per_m2": -0.13, "asymmetry": 0.0, "isotope": "25Mg", "quadrupole_coupling_size_MHz": 0.631, "highest_NQR_line_MHz": 0.189}, "In1": {"Vzz_1e21_V_per_m2": 5.53, "asymmetry": 0.0, "isotope": "115In", "quadrupole_coupling_size_MHz": 103, "highest_NQR_line_MHz": 17.2}, "In2": {"Vzz_1e21_V_per_m2": 2.3, "asymmetry": 0.0, "isotope": "115In", "quadrupole_coupling_size_MHz": 43.0, "highest_NQR_line_MHz": 7.17}, "Al": {"Vzz_1e21_V_per_m2": -0.09, "asymmetry": 0.0, "Vzz_axis": "along c", "isotope": "27Al", "quadrupole_coupling_size_MHz": 0.303, "highest_NQR_line_MHz": 0.091}}}, "structure": {"cell": {"a": 4.358, "c": 9.237}, "sites": [["Mg", "2a", 0, 0, 0], ["In", "2b", 0, 0, 0.5], ["In", "2c", 0, 0.5, 0.25], ["Al", "2d", 0, 0.5, 0.75]], "relaxed_in": "r²SCAN", "starting_structure": "a calculated one from the Alexandria database"}, "ground_state": {"method": "r²SCAN", "program": "dft", "energy_above_hull_meV_per_atom": 111, "magnetic_order": "none"}, "notes_on_the_results": {"notes": ["At Al, a coarser mesh of k-points changes the gradient by 11%.", "By Löwdin's projections, Al's p orbital along the axis of Vzz holds 0.78 electrons, and the two across it 0.69 each on average. These counts move charge from anions to cations, so they compare only between sites with like neighbours, and to about 0.03 electron. In our tests an imbalance of under 0.2 electron followed the gradient poorly."]}, "run_times": {"this_property": ["r²SCAN single point with electric field gradients (4 atoms, 11,664 k-points): 25 s on 16 vCPUs (Intel Xeon).", "r²SCAN single point with electric field gradients (4 atoms, 4,500 k-points): 50 s on 4 vCPUs (Intel Xeon).", "r²SCAN single point (4 atoms, 3,087 k-points): 49 s on 4 vCPUs (Intel Xeon).", "Together these used 13 vCPU-minutes."]}}